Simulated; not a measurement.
{"formula": "V2Ni9Si", "space_group": "P4/mmm", "property": "electric field gradients and quadrupole couplings", "method": {"name": "r²SCAN", "program": "our DFT code", "known_error": "In our tests on 74 crystals, none a known magnet or with a U, 83 quadrupole couplings lay typically 10% from the measured ones, but small ones can be far off, and in four salts with nearly degenerate d orbitals Fe's Mössbauer splittings were mostly 1.6 to 3 times too large."}, "notes": ["The gradients are for atoms at rest. Vzz is the tensor's principal value of largest size. A coupling is the size of eQVzz/h, for the isotope's tabulated quadrupole moment Q (Stone, IAEA, INDC(NDS)-0833, 2021). A site's number counts its element's sites in the structure's order.", "The gradient at Ni1, Ni2, Ni3 and Ni4 is less sure than the known error says. In our repeats of gradients over 0.3 × 10²¹ V/m² that passed our other checks, our DFT code's and VASP's sizes differed by over a quarter at 17 of 48 sites of Ni and 12 of 44 of Ir, against 4% of all others.", "The gradients are those of the magnetic state, whose order, uneven filling of the orbitals or slight distortion can give a site a gradient or an asymmetry that the structure's symmetry forbids. Where it makes a site's atoms differ, the largest is given. An NQR line leaves out the hyperfine field of that order, which would split it.", "The remaining notes are on the crystal's structure and ground state.", "r²SCAN can give a metal moments that are too large, or that the real one lacks, and can choose the wrong order."], "caution": "Some of these results are doubtful; see the notes after them.", "structure": {"cell": {"a": 3.504, "c": 10.51}, "sites": [["V", "2g", 0, 0, 0.33], ["Ni", "1c", 0.5, 0.5, 0], ["Ni", "2e", 0, 0.5, 0.5], ["Ni", "2h", 0.5, 0.5, 0.3319], ["Ni", "4i", 0, 0.5, 0.1642], ["Si", "1a", 0, 0, 0]], "relaxed_in": "r²SCAN", "starting_structure": "a calculated one from the Alexandria database"}, "values": {"sites": {"V": {"Vzz_1e21_V_per_m2": 1.08, "asymmetry": 0.0, "Vzz_axis": "along c", "isotope": "51V", "quadrupole_coupling_size_MHz": 1.35, "highest_NQR_line_MHz": 0.29}, "Ni1": {"Vzz_1e21_V_per_m2": -4.49, "asymmetry": 0.0, "isotope": "61Ni", "quadrupole_coupling_size_MHz": 17.6, "highest_NQR_line_MHz": 8.8}, "Ni2": {"Vzz_1e21_V_per_m2": -3.24, "asymmetry": 0.08, "isotope": "61Ni", "quadrupole_coupling_size_MHz": 12.7, "highest_NQR_line_MHz": 6.36}, "Ni3": {"Vzz_1e21_V_per_m2": -3.56, "asymmetry": 0.0, "isotope": "61Ni", "quadrupole_coupling_size_MHz": 14.0, "highest_NQR_line_MHz": 6.98}, "Ni4": {"Vzz_1e21_V_per_m2": -3.9, "asymmetry": 0.26, "isotope": "61Ni", "quadrupole_coupling_size_MHz": 15.3, "highest_NQR_line_MHz": 7.72}, "Si": {"Vzz_1e21_V_per_m2": 0.04, "asymmetry": 0.0}}}, "ground_state": {"method": "r²SCAN", "program": "our DFT code", "energy_above_hull_meV_per_atom": 35, "magnetic_order": "antiferromagnetic"}, "notes_on_the_results": {"notes": ["By Löwdin's projections, V's d orbitals hold 3.95 electrons, and dxy + dx²−y² − (dxz + dyz)/2 − dz² is +0.07, with z along the axis of Vzz. These counts move charge from anions to cations, so they compare only between sites with like neighbours, and to about 0.03 electron. A positive imbalance makes Vzz more positive, but uneven p orbitals, which aren't counted, often outweigh it.", "At Ni1, Ni2, Ni3, Ni4 and Si, a coarser mesh of k-points may change the gradient by up to a quarter, or by 0.04 × 10²¹ V/m² where it is small."]}, "run_times": {"this_property": ["Our DFT code, r²SCAN single point with electric field gradients, 2 runs (24 atoms, spin-polarised): 47 s (392 k-points) and 2.1 min (800 k-points) on 16 vCPUs (Intel Xeon).", "Our DFT code, r²SCAN single point (24 atoms, 400 k-points, spin-polarised): 63 s on 16 vCPUs (Intel Xeon).", "Together these used 62 vCPU-minutes."]}}